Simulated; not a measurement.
{"formula": "GeSbSe", "space_group": "Pnna", "property": "refractive index and optical absorption", "method": {"name": "r²SCAN+rVV10 by independent particles, moved to HSE06's gap, without excitons, local fields, phonons or spin–orbit coupling", "program": "dft", "known_error": "In our tests on 54 crystals with direct gaps over 1.2 eV, it missed the refractive index measured below the gap by 3% on average, while Abbe numbers were about a quarter too high, and absorption near the edge was often only half the measured."}, "notes": ["Local fields would lower the index and the absorption most for light polarised perpendicular to its layers. In our tests on four layered semiconductors, that index less the one within the layers was 0.2 to 0.6 too high, so a large birefringence may be half the real one, and a small one many times too small or of the wrong sign. If p, d or f levels of Sb form a band edge, spin–orbit coupling mixes them, which can shrink the spread between polarisations.", "The onsets share the error of HSE06's gap. In our tests on 150 semiconductors to which it gave 1 to 4 eV, HSE06 missed the measured gap by 0.3 eV on average, and was up to about 1 eV too narrow in ionic ones.", "Coordinates of k are in the reciprocal axes of the conventional cell.", "The remaining notes are on the crystal's structure and ground state.", "The gap in r²SCAN+rVV10 is typically 20 to 30% too narrow, by our tests."], "values": {"refractive_index_at_long_wavelengths": 3.22, "electronic_permittivity": 10.4, "refractive_index_at_589_nm": 4.3, "refractive_index_at_589_nm_by_polarisation": {"along a": 4.17, "along b": 4.05, "along c": 4.67}, "birefringence_at_long_wavelengths": 0.082, "birefringence_at_589_nm": 0.612, "abbe_number": null, "onset_of_direct_absorption_at_1_per_μm_eV": 1.76, "onset_above_band_gap_eV": 0.06, "onset_of_direct_absorption_at_10_per_μm_eV": 2.08, "direct_absorption_at_589_nm_per_μm": 13, "efficiency_of_an_ideal_solar_cell_0.5_μm_thick_by_direct_absorption_percent": 26.3}, "structure": {"cell": {"a": 5.364, "b": 10.746, "c": 12.353}, "sites": [["Ge", "4c", 0.25, 0, 0.2419], ["Ge", "4d", 0.68, 0.25, 0.25], ["Sb", "8e", 0.0741, 0.5995, 0.8819], ["Se", "8e", 0.075, 0.6464, 0.3803]], "relaxed_in": "r²SCAN+rVV10", "starting_structure": "a guess, made by putting other elements into another crystal's structure, and relaxing or resizing it with learned potentials"}, "ground_state": {"method": "r²SCAN+rVV10", "program": "dft", "energy_above_hull_meV_per_atom": 14, "magnetic_order": "none"}, "notes_on_the_results": {"notes": ["Every transition is moved up by 0.37 eV, which makes the least direct gap 1.75 eV, as in HSE06. The band gap in HSE06 is 1.71 eV, and without phonons nothing is absorbed between the two.", "The transition across r²SCAN+rVV10's least direct gap, at a point near k = (0.23, 0.42, 0.5), is allowed: its Kane energy 2|p|²/m is 1.24 eV, as a mean over polarisations (1.8 along a, 1.9 along b and 0.12 along c). That is summed over the 2 transitions within about 0.03 eV of the lowest.", "Some polarisation reaches 1 per μm at 1.75 eV, and at 1.91 eV all of them do, a spread of 0.16 eV. By axis, it is first reached at 1.75 eV along a, 1.75 eV along b and 1.91 eV along c.", "Up to 9 eV, the mean ε₂, smoothed, has peaks of 14 at 3.4 eV and 13 at 4.7 eV.", "Light of 589 nm lies above the direct gap, so the index there is the real part of a complex one, which we haven't tested and which can change fast with the wavelength. The mean index doesn't rise from 656 nm to 486, where it is 3.95 and 3.87, so it has no Abbe number.", "Sunlight (AM1.5G) offers 22.3 mA/cm² above the band gap of 1.71 eV, of which a film 500 nm thick on a mirror, with no reflection at its front, absorbs 20.4. With only the radiative loss of a perfect absorber with that gap, a film's efficiency would be 26.3%.", "Spin–orbit coupling, which is left out, narrows the band gap by 0.06 eV, but hardly changes the least direct one."]}, "run_times": {"this_property": ["HSE06 single point with band energies (24 atoms, 20 k-points, bands at 10 k-points): 78 s on 32 vCPUs (AMD EPYC).", "r²SCAN+rVV10 single point with independent-particle optics, 2 runs (24 atoms, 36 k-points): 33 s (1 k-point for the optics, 38 empty bands) and 12 min (125 empty bands) on 16 vCPUs (AMD EPYC).", "Together these used 4.0 vCPU-hours."]}}